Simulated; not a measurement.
{"formula": "KPb2BiCl8", "space_group": "P2/m", "property": "spin–orbit splittings at the band edges", "method": {"name": "r²SCAN with spin–orbit coupling", "program": "dft", "known_error": "In our tests on 11 semiconductors with no atom heavier than tellurium, r²SCAN's split-off energies were typically 5% under the measured ones (in Carrier and Wei, arXiv:cond-mat/0403409), while its gaps are usually too narrow, and its spin splittings have had only one test against measurement (Sakano et al., arXiv:1205.3005)."}, "notes": ["The bands, and so the gap, were made self-consistent with spin–orbit coupling, with no atom moved.", "The crystal has an inversion, which with time reversal keeps every level twofold, so no band's spins are split.", "Coordinates of k are in the reciprocal axes of the conventional cell.", "The remaining notes are on the crystal's structure and ground state.", "Without spin–orbit coupling, the gap in r²SCAN+rVV10 of a compound of Pb, Bi or Po can be far wider than the real one, as it is in PbTe and Bi₂Te₃.", "With spin–orbit coupling a gap in r²SCAN+rVV10 is usually too narrow, so it needn't be nearer the real one than the gap without."], "structure": {"cell": {"a": 6.539, "b": 8.767, "c": 6.617, "beta": 90.36}, "sites": [["K", "1a", 0, 0, 0], ["Pb", "2l", 0.5, 0.247, 0.5], ["Bi", "1b", 0, 0.5, 0], ["Cl", "2m", 0.2604, 0, 0.6249], ["Cl", "2n", 0.2309, 0.5, 0.6568], ["Cl", "4o", 0.2497, 0.2763, 0.1407]], "relaxed_in": "r²SCAN+rVV10", "starting_structure": "a calculated one from the Alexandria database"}, "values": {"r²SCAN_gap_without_the_coupling_eV": 3.28, "r²SCAN_gap_with_the_coupling_eV": 2.3, "valence_top_at": "zone-boundary point k = (0, 0.5, 0)", "conduction_bottom_at": "zone-boundary point k = (0.5, 0.5, 0)", "valence_spin_splitting_meV": 0, "valence_spin_splitting_coefficient_α_eV_Å": 0, "conduction_spin_splitting_meV": 0, "conduction_spin_splitting_coefficient_α_eV_Å": 0}, "ground_state": {"method": "r²SCAN+rVV10", "program": "dft", "energy_above_hull_meV_per_atom": 65, "magnetic_order": "none"}, "notes_on_the_results": {"notes": ["Without the coupling, neither edge is a threefold level that lies clear of the other bands, so no split-off energy is given."]}, "run_times": {"this_property": ["r²SCAN single point, 2 runs (12 atoms): 17 s (36 k-points) and 25 s (96 k-points) on 4 vCPUs (Intel Xeon).", "r²SCAN single point with band energies, 2 runs (12 atoms, 36 k-points): 7 s (bands at 40 k-points) and 10 s (bands at 89 k-points) on 16 vCPUs (Intel Xeon).", "r²SCAN+SOC single point with band energies (12 atoms, 36 k-points, with a search for the band edges over many further k-points): 26 s on 16 vCPUs (Intel Xeon).", "Together these used 14 vCPU-minutes."]}}